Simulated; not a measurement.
{"formula": "Tm", "space_group": "P6_3/mmc", "property": "relaxed structure and ground state", "method": {"name": "RPBE", "program": "our DFT code", "in_general": "The crystal is relaxed with density functional theory in our DFT code, a plane-wave PAW code, using RPBE, a GGA functional, with spin. DFT starts from a learned potential's guess (PET-MAD or PET-OMat) where that lies near the starting structure, and from the starting structure too where the guess goes far. A few collinear magnetic orders are tried wherever a moment survives, and the relaxation keeps the starting symmetry unless such an order lowers it. All this is at 0 K, for perfectly ordered crystals, without zero-point energy, spin–orbit coupling, a Hubbard U or long-range dispersion forces.", "caveats": ["Holding 4f in the core can leave false steps in formation energy against La and Lu, which keep it in the valence. We haven't measured them in RPBE. A frozen 4f shell overstates the lanthanides' contraction. In our r²SCAN tests against measured cells, insulators' volumes were typically 2% too large with Pr or Nd and 1 to 2% too small with Dy to Tm, against 0.5% too large with Y, La or Lu.", "Our PAW files hold the 4f electrons of Tm in the core, as those of a trivalent ion, so its 4f moments and levels are left out unless a method treats that shell by name."]}, "notes": ["Tm is calculated as trivalent, with its 4f electrons held in the core, so their moment and levels are left out. Its PAW file is pslibrary's, regenerated by Quantum ESPRESSO 7.5's atomic code with an added f projector that was set by agreement with VASP.", "Holding 4f in the core can leave false steps in formation energy against La and Lu, which keep it in the valence. We haven't measured them in RPBE. A frozen 4f shell overstates the lanthanides' contraction. In our r²SCAN tests against measured cells, insulators' volumes were typically 2% too large with Pr or Nd and 1 to 2% too small with Dy to Tm, against 0.5% too large with Y, La or Lu."], "values": {"volume_Å3_per_atom": 31.69, "density_g_per_cm3": 8.85, "formation_energy_eV_per_atom": 0.0, "band_gap_eV": 0.0, "magnetic_order_without_4f_moments": "none"}, "structure": {"cell": {"a": 3.61, "c": 5.615}, "sites": [["Tm", "2c", "1/3", "2/3", 0.25]], "relaxed_in": "RPBE", "starting_structure": "a measured one from the Crystallography Open Database", "before_relaxation": {"space_group": "P6_3/mmc", "cell": {"a": 3.543, "c": 5.571}, "sites": [["Tm", "2c", "1/3", "2/3", 0.25]]}}, "measured": ["Measured at an unlisted temperature: a = 3.543 Å and c = 5.571 Å (Harris and Raynor, Journal of the Less-Common Metals 17, 336, 1969; COD 1540058). The relaxed volume is 4.6% larger."], "notes_on_the_results": {"notes": ["Relaxed Tm: space group P6_3/mmc, 2 atoms in the primitive cell, 31.69 Å³ per atom, 8.85 g/cm³", "Neighbours: Tm has 12 Tm (6 at 3.50 and 6 at 3.61 Å) [anticuboctahedron].", "Formation energy: 0.000 eV per atom, from hcp Tm (space group P6_3/mmc).", "Magnetism: no moments. No lower state came from starting with parallel or opposed spins. Tm's 4f moment is left out, since its 4f electrons are held in the core.", "Band gap (RPBE): none, so it is a metal. The density of states at the Fermi level, averaged over about 0.1 eV, is 1.83 per eV per atom."]}, "run_times": {"this_calculation": ["Our DFT code, RPBE single point, 6 runs: from 2 s (2 atoms, 196 k-points, spin-polarised) to 21 s (4 atoms, 576 k-points, spin-polarised, light settings) on 4 vCPUs (AMD EPYC), summing to 56 s.", "Our DFT code, RPBE relaxation, 2 runs (2 atoms): 9 s (3,888 k-points, 3 steps) and 12 s (1,764 k-points, 6 steps) on 4 vCPUs (AMD EPYC).", "Our DFT code, RPBE single point with band energies (2 atoms, 847 k-points, bands at 259 k-points): 3 s on 4 vCPUs (AMD EPYC).", "Together these used 5.3 vCPU-minutes."]}}